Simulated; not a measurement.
{"formula": "Ca2Ag2Al", "space_group": "C2/m", "property": "orbital make-up of the electronic states", "method": {"name": "r²SCAN, with Löwdin's projections of the states", "program": "our DFT code", "known_error": "In our tests on 61 crystals, our DFT code and VASP agreed within 0.05 eV on a centre and 1 point on a share nine times in ten, but another choice of orbitals often changes a share by 10 to 60% of itself, and typically moves a centre by 0.1 eV, or by 0.3 for an early metal's d and 0.7 for a metal's p."}, "notes": ["Our DFT code projects the states on free atoms' orbitals, made orthogonal by Löwdin's method, and our own script averages over energy, so counts and shares are approximate.", "A shell's centre is the mean energy of the middle 80% of its filled states, over all its element's atoms, and its marks are the means around their 10% and 90% points. Its count includes its share of the bonds, so a formally empty shell has one too.", "Energies are from the Fermi level, and states are counted down to −12 eV, or −17 for Al 3p. A shell may have gaps between its marks, so its centre is a mean and needn't be a level. Weight in a distant band can pull a mark far out, and the centre too.", "Densities of states are of both spins, and are converged to about 5%, except beside narrow peaks and in dips. Those at the Fermi level are averaged over about 0.1 eV, so beside a steep edge they take in its tail.", "The rest of the states lies in shells that aren't named, such as most elements' outer s, or in no orbital, as between the atoms. Most metals' empty p shells aren't projected on, so their neighbours' counts and shares take in part of that weight.", "The empty d shell of Ca is projected on for the shares, and not for the counts.", "The d shell of Ca is wide enough to take in part of the neighbours' states, so its weight at the Fermi level can be too high."], "caution": "The crystal's structure or ground state is in some doubt; see the notes after the results.", "values": {"filled_shells": {"Ag 4d": {"electrons_per_atom": 9.8, "centre_eV": -5.24, "lower_mark_eV": -5.8, "upper_mark_eV": -4.6}, "Al 3p": {"electrons_per_atom": 2.9, "centre_eV": -2.19, "lower_mark_eV": -5.5, "upper_mark_eV": -0.3}}, "states_at_the_fermi_level_per_eV_per_atom": 0.62, "mean_states_per_eV_per_atom_in_ranges_from_the_fermi_level": {"−1.5 to 0 eV": 0.44, "−0.3 to 0 eV": 0.56, "0 to 0.3 eV": 0.6, "0 to 1.5 eV": 0.6}, "shares_at_the_fermi_level_percent": {"Ca 3d": 34, "Al 3p": 32, "Ag 4d": 4, "the rest": 31}, "states_at_the_fermi_level_per_eV_per_atom_of_its_element": {"Ca 3d": 0.53, "Ag 4d": 0.054, "Al 3p": 0.97}}, "structure": {"cell": {"a": 11.171, "b": 4.541, "c": 10.946, "beta": 117.82}, "sites": [["Ca", "4i", -0.0029, 0, 0.168], ["Ca", "4i", 0.1918, 0, 0.6117], ["Ag", "4i", 0.3546, 0, 0.9357], ["Ag", "4i", 0.4934, 0, 0.6241], ["Al", "4i", 0.2765, 0, 0.1349]], "relaxed_in": "r²SCAN", "starting_structure": "a calculated one from the Alexandria database"}, "ground_state": {"method": "r²SCAN", "program": "our DFT code", "energy_above_hull_meV_per_atom": 39, "magnetic_order": "none"}, "notes_on_the_results": {"notes": ["Within 1.5 eV of the Fermi level the density of states, per eV and atom and averaged over about 0.1 eV, is highest (0.82) at the upper end of that range. Within 1.5 eV of the Fermi level it is lowest (0.34) at −1.15 eV.", "The remaining notes are on the crystal's structure and ground state.", "The crystal lies 39 meV per atom above another structure of this formula, one from Alexandria in space group Immm."]}, "run_times": {"this_property": ["Our DFT code, r²SCAN single point with density of states, 2 runs (10 atoms, 9×9×9 k-mesh, 16×16×16 k-mesh for the density of states): 90 s to 2.7 min each on 16 vCPUs.", "Of these, the runs added for the analysis of the shells (methods run: r²SCAN) used 44 vCPU-minutes.", "Of these, the runs added for the analysis of the Fermi level (methods run: r²SCAN) used 24 vCPU-minutes.", "A calculation may also rest on runs that weren't added for it."]}}